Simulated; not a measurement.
{"formula": "KAgTe", "space_group": "P6_3/mmc", "property": "spin–orbit splittings at the band edges", "method": {"name": "r²SCAN with spin–orbit coupling", "program": "dft", "known_error": "In our tests on 11 semiconductors with no atom heavier than tellurium, r²SCAN's split-off energies were typically 5% under the measured ones (in Carrier and Wei, arXiv:cond-mat/0403409), while its gaps are usually too narrow, and its spin splittings have had only one test against measurement (Sakano et al., arXiv:1205.3005)."}, "notes": ["The bands, and so the gap, were made self-consistent with spin–orbit coupling, with no atom moved.", "The crystal has an inversion, which with time reversal keeps every level twofold, so no band's spins are split.", "The remaining notes are on the crystal's structure and ground state.", "r²SCAN+rVV10 puts Cu's and Ag's filled d levels too high, so such a compound's gap is typically 0.6 to 1.1 eV too narrow, and can close.", "With spin–orbit coupling a gap in r²SCAN+rVV10 is usually too narrow, so it needn't be nearer the real one than the gap without."], "values": {"r²SCAN_gap_without_the_coupling_eV": 1.01, "r²SCAN_gap_with_the_coupling_eV": 0.85, "valence_top_at": "Γ", "conduction_bottom_at": "Γ", "valence_spin_splitting_meV": 0, "valence_spin_splitting_coefficient_α_eV_Å": 0, "conduction_spin_splitting_meV": 0, "conduction_spin_splitting_coefficient_α_eV_Å": 0}, "structure": {"cell": {"a": 4.777, "c": 9.314}, "sites": [["K", "2a", 0, 0, 0], ["Ag", "2c", "1/3", "2/3", 0.25], ["Te", "2d", "1/3", "2/3", 0.75]], "relaxed_in": "r²SCAN+rVV10", "starting_structure": "a calculated one, made by putting other elements into a structure from the Materials Project or the Crystallography Open Database and relaxing it with the learned potential PET-OMat"}, "ground_state": {"method": "r²SCAN+rVV10", "program": "dft", "energy_above_hull_meV_per_atom": 0, "magnetic_order": "none"}, "notes_on_the_results": {"notes": ["Without the coupling, neither edge is a threefold level that lies clear of the other bands, so no split-off energy is given."]}, "run_times": {"this_property": ["r²SCAN single point, 2 runs (6 atoms): 4 s (75 k-points) and 9 s (256 k-points) on 4 vCPUs.", "r²SCAN single point with band energies, 2 runs (6 atoms, 75 k-points): 5 s (bands at 3 k-points) and 6 s (bands at 56 k-points) on 4 vCPUs.", "r²SCAN+SOC single point with band energies (6 atoms, 75 k-points, with a search for the band edges over many further k-points): 9 s on 16 vCPUs (Intel Xeon).", "Together these used 4.0 vCPU-minutes."]}}